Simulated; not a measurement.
{"formula": "ScCo2", "space_group": "Fd-3m", "property": "phonon spectrum", "method": {"name": "harmonic phonons by finite displacements in r²SCAN", "program": "13 for the dynamical matrices, with our own scripts for the force constants, their interpolation and the sums", "known_error": "In our tests of r²SCAN, 11 of 136 crystals with a measured structure had an imaginary mode, and in 7 crystals whose lowest mode was at 20i to 73i cm⁻¹, VASP's lay within 9 cm⁻¹ of it. Those tests had phonopy's usual interpolation, and not this one, which hasn't been tested against measurement. It's least sure for the softest sound waves, which it can make too stiff or too soft, above all in layers, chains or molecules."}, "notes": ["The electrons are smeared by 0.15 eV, which weakens any anomaly that comes from the Fermi surface.", "The zone's boundary is listed only where a wave doubles the cell.", "r²SCAN can invent an imaginary mode in a magnetic metal: in our test it gave a stable ferromagnet (hcp Co) a large one, in two programs.", "The k-points can move a metal's low modes far: in our tests a denser mesh raised one by half in one metal, and made a large imaginary one real in another.", "A negative frequency is an imaginary one.", "Wavevectors q are in the reciprocal axes of the conventional cell.", "The remaining notes are on the crystal's structure and ground state.", "r²SCAN can give a metal moments that are too large, or that the real one lacks, and can choose the wrong order."], "caution": "Some of these results are doubtful; see the notes after them.", "values": {"has_imaginary_modes": null, "highest_frequency_cm-1": 321, "optical_frequencies_at_gamma_cm-1": [168, 168, 168, 184, 184, 184, 212, 212, 237, 237, 237, 247, 247, 247, 321], "frequencies_at_zone_boundary_cm-1": {"L": [39, 39, 116, 116, 159, 181, 187, 187, 187, 192, 192, 198, 198, 200, 236, 269, 269, 295], "X": [121, 121, 124, 124, 144, 144, 157, 157, 179, 179, 187, 187, 215, 215, 254, 254, 279, 279]}, "dispersion_cm-1": {"(ζ, 0, 0)": {"ζ = 0": [0, 0, 0, 168, 168, 168, 184, 184, 184, 212, 212, 237, 237, 237, 247, 247, 247, 321], "ζ = 1/4*": [29, 29, 47, 163, 163, 171, 180, 180, 181, 200, 212, 219, 219, 238, 244, 260, 260, 316], "ζ = 1/2": [61, 61, 102, 150, 150, 172, 172, 177, 177, 181, 194, 194, 209, 222, 249, 272, 272, 301], "ζ = 3/4*": [95, 95, 136, 136, 159, 162, 162, 164, 175, 178, 178, 178, 200, 229, 243, 278, 278, 279], "ζ = 1": [121, 121, 124, 124, 144, 144, 157, 157, 179, 179, 187, 187, 215, 215, 254, 254, 279, 279]}, "(ζ, ζ, 0)": {"ζ = 0": [0, 0, 0, 168, 168, 168, 184, 184, 184, 212, 212, 237, 237, 237, 247, 247, 247, 321], "ζ = 1/6*": [-17, 28, 56, 164, 165, 168, 179, 181, 182, 204, 208, 221, 223, 242, 242, 256, 259, 317], "ζ = 1/4": [-16, 36, 86, 156, 159, 163, 173, 180, 182, 195, 199, 211, 217, 239, 246, 260, 263, 311], "ζ = 1/2": [59, 91, 129, 144, 148, 154, 168, 171, 180, 186, 188, 203, 221, 224, 257, 258, 260, 293], "ζ = 3/4*": [103, 122, 127, 128, 137, 146, 152, 169, 177, 188, 191, 202, 219, 232, 241, 269, 270, 274], "ζ = 1": [121, 121, 124, 124, 144, 144, 157, 157, 179, 179, 187, 187, 215, 215, 254, 254, 279, 279]}, "(ζ, ζ, ζ)": {"ζ = 0": [0, 0, 0, 168, 168, 168, 184, 184, 184, 212, 212, 237, 237, 237, 247, 247, 247, 321], "ζ = 1/24*": [-2, -2, 18, 168, 168, 168, 184, 184, 184, 211, 211, 234, 237, 237, 248, 248, 250, 321], "ζ = 1/8*": [7, 7, 54, 164, 164, 169, 181, 181, 183, 207, 207, 220, 232, 232, 252, 252, 257, 317], "ζ = 1/4*": [30, 30, 109, 149, 149, 171, 177, 177, 180, 197, 197, 206, 222, 222, 256, 259, 259, 309], "ζ = 3/8*": [43, 43, 126, 126, 155, 165, 180, 181, 181, 192, 192, 209, 209, 210, 242, 266, 266, 300], "ζ = 1/2": [39, 39, 116, 116, 159, 181, 187, 187, 187, 192, 192, 198, 198, 200, 236, 269, 269, 295]}}, "density_of_states": {"bin_width_cm-1": 20, "percent_of_modes": [0, 1, 2, 3, 3, 4, 8, 11, 14, 17, 10, 5, 7, 11, 3, 1, 0], "percent_imaginary": 0.1}, "mean_frequency_cm-1": null, "zero_point_energy_meV_per_atom": null, "vibrational_entropy_J_per_K_mol_atoms": null, "isochoric_heat_capacity_J_per_K_mol_atoms": null}, "structure": {"origin_choice": 2, "cell": {"a": 6.897}, "sites": [["Sc", "8a", 0.125, 0.125, 0.125], ["Co", "16d", 0.5, 0.5, 0.5]], "relaxed_in": "r²SCAN", "starting_structure": "a measured one from the Crystallography Open Database"}, "ground_state": {"method": "r²SCAN", "program": "our DFT code", "energy_above_hull_meV_per_atom": 0, "magnetic_order": "ferromagnetic"}, "notes_on_the_results": {"notes": ["The force constants are from frozen waves at 6 distinct wavevectors, on a superlattice that is at least 13 Å across. One more wave was calculated, where the interpolation was imaginary.", "For the interpolation, each force constant is shared among its pair's periodic images, with weights that fall as the seventh power of their distance, and the shares are then adjusted to meet Born and Huang's conditions of rotational invariance and zero stress. That leaves the modes at the superlattice's own wavevectors as they were calculated.", "Calculated apart, the lowest mode is 16i cm⁻¹ at q = (1/4, 1/4, 0), where the interpolation gives 14i.", "The structure was relaxed with older ones.", "It isn't settled whether any mode is imaginary. The lowest calculated mode is 16i cm⁻¹ at q = (1/4, 1/4, 0). That mode's stiffness is within the calculation's noise of zero. It has 66% of its kinetic energy on Co and 34% on Sc, and moves the atoms mostly across the wavevector. Sc moves furthest.", "The sums over the modes don't count as values, since they need every mode to be real, which is in doubt. With every imaginary mode, which is 0.1% of all, taken as a real one of the same size, the sums over the zone give a mean frequency of 185 cm⁻¹, a zero-point energy of 34.4 meV per atom, and at 298 K an entropy of 30.5 and a heat capacity of 23.2 J/(K·mol of atoms).", "The forces are those of its calculated ferromagnetic order at 0 K.", "The dispersion's lines are in the reciprocal axes of the conventional cell, and run from Γ up to the wave that doubles the primitive cell. A point with * is interpolated, which is least sure for the lowest branches, and can make a real mode imaginary, or an imaginary one real. A mode with * that lies below the lowest calculated one may be the interpolation's own error. Here the interpolation may well make the lowest modes too soft."]}, "run_times": {"this_property": ["Our DFT code, r²SCAN single point, 17 runs (spin-polarised): from 14 s (6 atoms, 12×12×12 k-mesh) to 22 min (24 atoms, 432 k-points) on 16 vCPUs (Intel Xeon), summing to 2.8 h.", "Our DFT code, r²SCAN single point, 2 runs (6 atoms, 12×12×12 k-mesh, spin-polarised): 6.4 min each on 8 vCPUs (Intel Xeon).", "phonopy, phonon spectrum and thermal properties from given force constants, 2 runs (6 atoms): 1 to 2 s each on 1 vCPU (Intel Xeon).", "phonopy, phonon density of states from given force constants (6 atoms): 1 s on 1 vCPU (Intel Xeon).", "phonopy, phonon dispersion from given force constants (6 atoms): 1 s on 1 vCPU (Intel Xeon).", "Together these used 47 vCPU-hours."]}}